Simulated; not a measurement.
{"formula": "V2Ni9Pd", "space_group": "P4/mmm", "property": "altermagnetism and spin splitting", "method": {"name": "r²SCAN", "program": "dft", "known_error": "Its classing of a given order agreed with a second analysis for all 137 antiferromagnets in our tests, so it is as sure as the calculated order and structure."}, "caution": "The crystal's structure or ground state is in some doubt; see the notes after the results.", "values": {"is_altermagnet": false, "largest_spin_moment_within_a_sphere_μB": 0.55}, "structure": {"cell": {"a": 3.544, "c": 10.611}, "sites": [["V", "2g", 0, 0, 0.3298], ["Ni", "1c", 0.5, 0.5, 0], ["Ni", "2e", 0, 0.5, 0.5], ["Ni", "2h", 0.5, 0.5, 0.339], ["Ni", "4i", 0, 0.5, 0.1779], ["Pd", "1a", 0, 0, 0]], "relaxed_in": "r²SCAN", "starting_structure": "a calculated one from the Alexandria database"}, "ground_state": {"method": "r²SCAN", "program": "dft", "energy_above_hull_meV_per_atom": 34, "magnetic_order": "antiferromagnetic"}, "notes_on_the_results": {"notes": ["In the calculated order, spins are opposed in half of the Ni1–Ni1 pairs at 3.54 Å and in all at 5.01 Å. An element's sites are numbered as they come in the structure. The real crystal's pattern can be another.", "It isn't an altermagnet, since a translation takes one spin's atoms to the other's, which makes the two spins' bands the same at every k-point. None of the orders that were searched is one.", "The remaining notes are on the crystal's structure and ground state.", "Only some starts reach its moments, and DFT often gives such a metal moments that the real one lacks, so this one's may not be real."]}}